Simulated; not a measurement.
{"formula": "Eu(TeO3)Cl", "space_group": "Pnma", "property": "relaxed structure and formation energy", "method": {"name": "r²SCAN", "program": "dft", "known_error": "On oxides and halides in our tests, it missed measured formation enthalpies by 0.07 eV per atom and volumes by 1% on average. Its competing phases and elements may have used any of our builds. Put on one zero, their energies agreed within 0.13 meV per atom in nine of ten, but about one magnetic run in fifty ended in another state."}, "notes": ["A learned potential took the relaxation's first steps, and DFT finished it. No distortion of lower symmetry was looked for, except any that an order of spins or orbitals brings, so the crystal may be unstable against one.", "The values with spin–orbit coupling rest on a further run, with no atom moved and the spins started along c. All the others leave it out.", "The hull is built from a list of measured and predicted phases of these elements, in the same method. Most of those were relaxed by a learned potential and then loosely by DFT, which in a few left the potential's cell as it was.", "A label such as O1 counts that element's sites, in the structure's order.", "Our list of phases has no other structure of this formula, so none was compared.", "r²SCAN puts Eu's filled 4f levels too high, which narrows the gap of a compound of divalent Eu or closes it, and its volume can be 5% too small. It also binds trivalent Eu too weakly, by about 0.6 eV for each Eu atom beyond its usual error, in our test against measurement.", "Beside the open 4f shell of trivalent Ce, Eu or Yb, the gap in r²SCAN usually opens at the 4f levels, and was 4 to 8 times too narrow in our tests on five oxides.", "r²SCAN can choose the wrong magnetic order, or give one to a crystal that really has none."], "caution": "Some of these results are doubtful; see the notes after them.", "values": {"formation_energy_eV_per_atom": -2.033, "energy_above_hull_meV_per_atom": 0, "cohesive_energy_eV_per_atom": 4.41, "band_gap_eV": 0.47, "gap_is_direct": true, "least_direct_gap_eV": 0.47, "density_g_per_cm3": 4.93, "volume_Å3_per_atom": 20.36, "magnetic_order": "ferromagnetic", "kind_of_order_is_decided_in_this_method": false, "net_moment_μB_per_formula_unit": 6.0, "formation_energy_with_spin_orbit_eV_per_atom": -2.036, "band_gap_with_spin_orbit_eV": 0.48, "dimensions_of_bonding": 3, "is_polar": false, "nearest_neighbours_Å": {"Te–O": 1.85, "Eu–O": 2.23, "Eu–Cl": 2.81}, "neighbours": {"Eu": "5 O (1 at 2.23, 2 at 2.32 and 2 at 2.44 Å) and 2 Cl at 2.81 and 2.87 Å [EuO₅Cl₂ pentagonal bipyramid]", "Te": "3 O (1 at 1.85 and 2 at 1.88 Å) [TeO₃ trigonal pyramid]", "Cl": "2 Eu at 2.81 and 2.87 Å (142° apart)", "O1": "1 Te at 1.85 Å and 1 Eu at 2.23 Å", "O2": "1 Te at 1.88 Å and 2 Eu at 2.32 and 2.44 Å"}, "shortest_distances_of_other_pairs_Å": {"Eu–Eu": 3.93}, "lowest_mixture_of_other_formulas": [{"formula": "Eu2Te5O13", "space_group": "P-1", "share_of_atoms": 0.333, "formation_energy_eV_per_atom": -1.671, "structure_is_by_analogy": true}, {"formula": "Eu2Te4O11", "space_group": "C2/c", "share_of_atoms": 0.283, "formation_energy_eV_per_atom": -1.776, "structure_is_from": "the Materials Project"}, {"formula": "Eu2Cl5", "space_group": "C2/c", "share_of_atoms": 0.233, "formation_energy_eV_per_atom": -2.617, "structure_is_by_analogy": true}, {"formula": "Eu2TeO6", "space_group": "P2_12_12_1", "share_of_atoms": 0.15, "formation_energy_eV_per_atom": -2.384, "structure_is_by_analogy": true}], "energy_above_that_mixture_meV_per_atom": -4}, "structure": {"cell": {"a": 7.424, "b": 7.143, "c": 9.216}, "sites": [["Eu", "4c", 0.0992, 0.25, 0.0389], ["Te", "4c", 0.1873, 0.25, 0.6316], ["Cl", "4c", 0.4414, 0.25, 0.184], ["O", "4c", 0.2451, 0.25, 0.8272], ["O", "8d", 0.1463, 0.5688, 0.0679]], "relaxed_in": "r²SCAN", "before_relaxation": {"source": "a guess, made by putting other elements into another crystal's structure, and relaxing or resizing it with learned potentials", "space_group": "Pnma", "cell": {"a": 7.476, "b": 7.171, "c": 9.264}, "sites": [["Eu", "4c", 0.0962, 0.25, 0.0388], ["Te", "4c", 0.1897, 0.25, 0.6329], ["Cl", "4c", 0.4288, 0.25, 0.1888], ["O", "4c", 0.2423, 0.25, 0.8286], ["O", "8d", 0.1448, 0.569, 0.0712]]}}, "notes_on_the_results": {"notes": ["Through its 2 Cl and 5 O, Eu shares edges with 2 Eu and 1 Te, and corners with 2 Eu and 3 Te. Through its 3 O, Te shares an edge with 1 Eu, and corners with 3 Eu.", "The formation energy is relative to distorted bcc Eu (antiferromagnetic in r²SCAN), trigonal Te, Cl₂ molecules and O₂ molecules.", "Its Eu has a moment of about 6 μB, which marks it as trivalent, or nearly so. The real trivalent ion has no moment in its ground state, since its orbital moment, which is left out here, cancels its spin. r²SCAN also puts its one empty majority-spin 4f level at or just above the Fermi level, which closes any real gap or makes it far too narrow.", "The magnetic order is undecided, since an order that lay near or below parallel spins in rougher runs has no final run on this structure.", "A distortion to a lower symmetry strains the crystal by up to 0.5% and shifts atoms by up to 0.04 Å, which is averaged out in the structure that is given.", "The band gap is direct, at a point near k = (0.28, 0.47, 0.49). Both edges of the gap belong to the majority spin. The conduction bands are as low at the zone-boundary point k = (0, 0.5, 0.5), to within 0.01 eV. Here k is in the reciprocal axes of the conventional cell."]}, "run_times": {"relaxation_and_ground_state": ["The learned potential PET-OMat, first guess at the structure, which DFT may not use (24 atoms): 9 s on 4 vCPUs (AMD EPYC).", "r²SCAN single point (24 atoms, 24 k-points, spin-polarised): 33 s on 4 vCPUs (AMD EPYC).", "r²SCAN single point, 11 runs (spin-polarised): from 19 s to 1.8 min (both of those: 48 atoms, 24 k-points, light settings) on 16 vCPUs, summing to 7.3 min.", "r²SCAN relaxation, 3 runs (spin-polarised, 6 steps): from 3.2 min (24 atoms, 36 k-points) to 14 min (48 atoms, 24 k-points) on 16 vCPUs, summing to 21 min.", "r²SCAN single point, 14 runs (spin-polarised): from 12 s (24 atoms, 36 k-points, light settings) to 8.1 min (48 atoms, 24 k-points, light settings) on 16 vCPUs, summing to 36 min.", "r²SCAN relaxation, 4 runs (48 atoms, spin-polarised): from 50 s to 2.0 min (both of those: 50 k-points, 2 steps) on 16 vCPUs, summing to 5.7 min.", "r²SCAN single point with band energies, 4 runs (24 atoms, spin-polarised): from 44 s (36 k-points, bands at 22 k-points) to 1.7 min (90 k-points, bands at 101 k-points) on 16 vCPUs (Intel Xeon), summing to 4.3 min.", "r²SCAN+SOC single point with band energies (24 atoms, 36 k-points, bands at 22 k-points): 2.1 min on 16 vCPUs (Intel Xeon).", "Together these used 21 vCPU-hours."]}}